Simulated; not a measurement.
{"formula": "Tl3OCl", "space_group": "P6_3/mmc", "property": "effective masses", "method": {"name": "r²SCAN+rVV10 without spin–orbit coupling or phonons, as the bare bands' conductivity masses, averaged over each edge's carriers at 300 K", "program": "The DFT code and BoltzTraP2 26.3.1", "known_error": "Without spin–orbit coupling, masses in compounds of Tl, Pb, Bi, Po or At can be far off, and in our tests on two lead chalcogenides were about four times the measured ones or more."}, "notes": ["A carrier's mass is the harmonic mean over directions.", "The distance to the next band is the least at one k-point, among the states within 0.1 eV of the edge.", "Spin–orbit coupling on its heavy atoms can change the masses markedly.", "The remaining notes are on the crystal's structure and ground state.", "The gap in r²SCAN+rVV10 is typically 20 to 30% too narrow, by our tests.", "With spin–orbit coupling a gap in r²SCAN+rVV10 is usually too narrow, so it needn't be nearer the real one than the gap without."], "structure": {"cell": {"a": 6.866, "c": 6.231}, "sites": [["Tl", "6h", 0.8334, 0.6668, 0.25], ["O", "2a", 0, 0, 0], ["Cl", "2c", "1/3", "2/3", 0.25]], "relaxed_in": "r²SCAN+rVV10", "starting_structure": "a calculated one from the Open Quantum Materials Database"}, "values": {"electron_mass_mₑ": 0.32, "electron_masses_by_direction_mₑ": {"in the ab plane": 0.23, "along c": 2.3}, "electron_density_of_states_mass_mₑ": 0.96, "effective_density_of_conduction_states_at_300_K_per_cm3": 2.4e+19, "conduction_bottom_at": "M", "distance_to_the_next_conduction_band_eV": 0.32, "hole_mass_mₑ": 0.5, "hole_masses_by_direction_mₑ": {"in the ab plane": 0.39, "along c": 1.1}, "hole_density_of_states_mass_mₑ": 1.4, "effective_density_of_valence_states_at_300_K_per_cm3": 4e+19, "valence_top_at": "M", "distance_to_the_next_valence_band_eV": 0.3}, "ground_state": {"method": "r²SCAN+rVV10", "program": "dft", "energy_above_hull_meV_per_atom": 34, "magnetic_order": "none"}, "run_times": {"this_property": ["r²SCAN+rVV10 single point with band energies (10 atoms, 4×4×4 k-mesh, bands at 28 k-points): 6 s on 4 vCPUs (AMD EPYC).", "r²SCAN+rVV10 single point with band energies, 5 runs (10 atoms, 4×4×4 k-mesh): from 5 s (bands at 95 k-points) to 16 s (bands at 234 k-points) on 16 vCPUs, summing to 52 s.", "BoltzTraP2, band interpolation and Boltzmann transport (10 atoms, 4 bands, 442 irreducible k-points): 14 s on 4 vCPUs (AMD EPYC).", "Together these used 15 vCPU-minutes."]}}